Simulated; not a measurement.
{"material": "amorphous Al₄₇Si₂₄Y₁₉Ti₁₀ oxide", "family": "silicate glasses and oxynitrides", "design": {"base": "Al", "second": "Si", "second_percent": 24, "third": "Y", "third_percent": 19, "fourth": "Ti", "fourth_percent": 10, "nitrogen": 0}, "nominal_atomic_percent": {"Al": 17.6, "O": 62.55, "Si": 8.99, "Ti": 3.75, "Y": 7.12}, "method": "One cell of this glass, which learned potentials quenched from the melt and DFT then relaxed. One cell's values scatter about the glass's. Springs kept the hot anions from pairing. So fast a quench leaves more disorder than a real glass has, and the composition may really crystallise or unmix. VASP then calculated the cells in r²SCAN+rVV10 at one k-point, without spin. A cell counts as relaxed if no force is over 0.15 eV/Å. A learned potential proposes how the ions follow a strain or a field, and directions in which it slides are pinned. That can leave one cell's modulus a fifth too high. The moduli are Voigt's averages, an upper bound. Neighbours are counted within 1.32 times the cation's usual distance to its three nearest anions, and their means are over the cations. The mean bond length averages each kind of bond's median. The formation energy is from the elements' crystals and molecules, whose runs had their own cutoff and k-meshes, with no correction. The electrons' responses are plain r²SCAN's. The spectrum is of independent electrons on a finer mesh, with the empty bands raised by HSE06's shift. Tauc's line is fitted where α is 30,000 to 100,000 per cm, and no gap is given where it ends well below the cells' lowest transitions. The index is at 633 nm, from ε∞ in a finite field, with that spectrum's dispersion.", "check_against_measurements": {"summary": "Against measurements on dense films and bulk glasses of oxides and oxynitrides, this method's mean error, and its root-mean-square error in a change, were: density 1% low and 5% (45 cases); Young's modulus 18% low and 21% (29 cases); index 1% high and 3% (34 cases); dielectric constant κ 3% low and 37% (76 cases); Tauc gap 13% low and 23% (31 cases, and 1 with no value). Over amorphous materials of all sorts, they were 1% high and 2% for 50 bond lengths, and 1% high and 13% for 53 coordination numbers. No formation energy or thermal conductivity was compared.", "properties": {"density": {"bar": "met", "least_change_taken_as_resolved": "12%"}, "Young's modulus": {"bar": "missed, with an error in a change of 21% (23% among films), against a bar of 11% and 64% for predicting no change", "least_change_taken_as_resolved": "26%"}, "refractive index": {"bar": "missed, with an error in a change of 4.1% among films, against a bar of 3.5% and 19% for predicting no change", "least_change_taken_as_resolved": "7%"}, "dielectric constant κ": {"bar": "missed, with an error in a change of 37% (45% among films), against a bar of 15% and 90% for predicting no change", "least_change_taken_as_resolved": "45%"}, "Tauc gap": {"bar": "missed, with an error in a change of 23%, against a bar of 9% and 39% for predicting no change", "least_change_taken_as_resolved": "26%"}, "mean bond length": {"bar": "missed, with an error in a change of 2.7% among films, against a bar of 2% and 22% for predicting no change", "least_change_taken_as_resolved": "4%"}, "mean coordination number": {"bar": "missed, with an error in a change of 13% (15% among films), against a bar of 10% and 69% for predicting no change", "least_change_taken_as_resolved": "17%"}}}, "atoms_in_the_cell": {"Al": 17, "O": 62, "Si": 9, "Ti": 4, "Y": 7}, "density_g_per_cm3": 3.563, "youngs_modulus_gpa": 113.867, "mean_coordination": 5.054, "mean_bond_length_angstrom": 1.934, "formation_energy_ev_per_atom": -3.291, "static_dielectric_constant": 10.441, "refractive_index": 1.779, "tauc_gap_ev": 4.508, "bulk_modulus_gpa": 98.329, "shear_modulus_gpa": 43.561, "electronic_dielectric_constant": 3.095, "hse06_gap_between_levels_at_gamma_ev": 4.413, "failures": [], "structure_from_the_learned_potential": {"cubic_cell_side_angstrom": 10.556, "positions_angstrom": {"Al": [[5.582, 9.492, 5.514], [7.153, 10.032, 3.298], [0.046, 7.863, 6.953], [4.798, 9.115, 8.425], [4.205, 0.218, 2.732], [5.08, 6.914, 4.951], [6.568, 3.511, 4.699], [9.051, 2.767, 6.762], [5.917, 7.692, 1.813], [4.072, 6.055, 7.711], [5.978, 10.486, 0.38], [7.574, 0.977, 8.63], [1.316, 3.519, 7.678], [2.987, 9.07, 6.53], [8.975, 1.802, 4.21], [0.044, 2.993, 2.334], [3.66, 3.941, 6.26]], "O": [[4.354, 7.533, 0.962], [9.569, 8.866, 6.079], [9.165, 3.606, 3.629], [4.65, 10.128, 6.903], [9.328, 2.748, 1.129], [4.845, 10.402, 9.597], [5.397, 10.164, 3.857], [0.82, 4.551, 2.875], [7.95, 10.18, 7.664], [3.729, 4.644, 2.269], [6.515, 3.947, 10.112], [7.883, 1.065, 3.027], [2.257, 10.151, 7.891], [8.296, 8.695, 3.341], [5.918, 5.893, 8.033], [9.526, 6.331, 3.871], [6.49, 9.323, 1.605], [2.634, 3.841, 4.695], [9.005, 1.949, 8.31], [8.219, 4.29, 7.574], [3.037, 9.342, 2.354], [2.195, 10.052, 5.123], [0.396, 8.478, 3.313], [3.301, 1.578, 3.439], [0.352, 10.476, 9.83], [9.534, 0.892, 5.748], [6.292, 8.34, 8.742], [4.303, 5.68, 5.926], [6.26, 2.043, 8.102], [1.8, 7.127, 1.099], [4.966, 3.158, 5.296], [2.561, 9.074, 10.237], [7.81, 2.573, 5.486], [3.914, 2.994, 10.53], [5.661, 7.003, 3.347], [5.19, 1.0, 1.513], [5.91, 3.277, 3.044], [1.882, 4.687, 0.408], [4.573, 3.872, 7.882], [1.38, 2.345, 1.179], [9.356, 7.294, 1.422], [3.514, 5.93, 9.379], [0.69, 8.166, 8.591], [8.139, 5.084, 1.923], [0.168, 3.269, 6.281], [4.0, 8.359, 5.095], [10.406, 6.112, 7.137], [7.295, 10.09, 5.232], [0.017, 4.35, 8.733], [7.387, 0.843, 10.368], [2.327, 6.63, 3.707], [0.096, 1.7, 3.526], [2.653, 2.446, 6.842], [8.31, 6.856, 7.802], [6.764, 6.664, 0.618], [7.264, 5.114, 4.573], [2.281, 4.989, 7.219], [6.233, 7.761, 6.156], [9.048, 5.784, 9.905], [1.804, 2.603, 9.209], [3.702, 7.868, 7.736], [1.525, 7.758, 5.914]], "Si": [[9.516, 7.784, 2.987], [2.933, 8.308, 1.046], [8.486, 5.08, 3.534], [9.235, 5.459, 8.219], [6.776, 7.257, 7.671], [8.612, 10.127, 6.208], [1.414, 9.544, 9.15], [8.328, 6.223, 0.737], [2.335, 3.137, 0.151]], "Ti": [[4.061, 3.23, 3.55], [2.112, 5.559, 2.2], [6.389, 3.896, 8.337], [2.029, 8.506, 4.11]], "Y": [[4.809, 5.199, 0.304], [7.188, 2.49, 1.398], [1.54, 1.573, 5.079], [1.392, 6.14, 9.395], [4.005, 1.638, 8.442], [10.302, 1.909, 10.017], [1.095, 5.458, 5.223]]}}, "structure_relaxed_by_dft": {"cubic_cell_side_angstrom": 10.547, "positions_angstrom": {"Al": [[5.572, 9.479, 5.504], [7.146, 10.025, 3.296], [0.042, 7.847, 6.939], [4.788, 9.108, 8.42], [4.191, 0.216, 2.732], [5.084, 6.898, 4.941], [6.561, 3.506, 4.709], [9.045, 2.758, 6.76], [5.915, 7.694, 1.801], [4.059, 6.049, 7.702], [5.965, 10.495, 0.384], [7.566, 0.977, 8.628], [1.316, 3.518, 7.677], [2.979, 9.053, 6.52], [8.967, 1.8, 4.213], [0.05, 2.992, 2.341], [3.653, 3.943, 6.251]], "O": [[4.352, 7.53, 0.956], [9.559, 8.858, 6.071], [9.148, 3.602, 3.628], [4.642, 10.114, 6.896], [9.33, 2.768, 1.13], [4.839, 10.402, 9.589], [5.386, 10.15, 3.849], [0.814, 4.547, 2.875], [7.937, 10.17, 7.665], [3.726, 4.63, 2.263], [6.523, 3.947, 10.103], [7.878, 1.065, 3.026], [2.237, 10.136, 7.862], [8.288, 8.691, 3.336], [5.909, 5.886, 8.03], [9.524, 6.331, 3.871], [6.483, 9.327, 1.6], [2.639, 3.842, 4.686], [8.999, 1.944, 8.306], [8.212, 4.282, 7.569], [3.031, 9.332, 2.347], [2.202, 10.039, 5.107], [0.41, 8.475, 3.301], [3.292, 1.57, 3.45], [0.35, 10.462, 9.826], [9.518, 0.896, 5.758], [6.282, 8.331, 8.738], [4.307, 5.673, 5.92], [6.259, 2.046, 8.094], [1.798, 7.118, 1.094], [4.955, 3.157, 5.29], [2.561, 9.061, 10.21], [7.802, 2.569, 5.491], [3.916, 2.99, 10.514], [5.664, 6.999, 3.334], [5.17, 1.008, 1.516], [5.909, 3.271, 3.053], [1.88, 4.675, 0.413], [4.57, 3.876, 7.872], [1.385, 2.337, 1.194], [9.361, 7.293, 1.42], [3.509, 5.92, 9.374], [0.679, 8.149, 8.577], [8.132, 5.09, 1.927], [0.167, 3.271, 6.281], [3.999, 8.342, 5.086], [10.389, 6.096, 7.103], [7.283, 10.077, 5.228], [0.023, 4.351, 8.725], [7.376, 0.857, 10.366], [2.327, 6.619, 3.706], [0.096, 1.699, 3.534], [2.652, 2.45, 6.839], [8.307, 6.847, 7.803], [6.765, 6.668, 0.611], [7.254, 5.111, 4.584], [2.288, 4.987, 7.212], [6.231, 7.749, 6.147], [9.047, 5.78, 9.898], [1.798, 2.595, 9.204], [3.695, 7.859, 7.728], [1.525, 7.754, 5.905]], "Si": [[9.517, 7.786, 2.986], [2.927, 8.303, 1.034], [8.476, 5.082, 3.539], [9.234, 5.45, 8.212], [6.772, 7.251, 7.664], [8.597, 10.117, 6.206], [1.405, 9.53, 9.13], [8.329, 6.227, 0.734], [2.334, 3.125, 0.155]], "Ti": [[4.059, 3.224, 3.539], [2.113, 5.549, 2.202], [6.387, 3.9, 8.326], [2.043, 8.498, 4.1]], "Y": [[4.814, 5.2, 0.293], [7.196, 2.505, 1.407], [1.556, 1.572, 5.079], [1.39, 6.141, 9.407], [4.007, 1.652, 8.433], [10.289, 1.899, 10.02], [1.079, 5.444, 5.216]]}}, "run_times": ["melt and quench on the learned potential PET-MAD-S 1.6 (with VASP's single points, to correct its pressure), 6 runs (99 to 101 atoms): 5,251 to 7,307 s each on 4 vCPUs (AMD EPYC).", "r²SCAN+rVV10 relaxation in VASP, 6 runs (99 to 101 atoms): 354 to 917 s each on 16 vCPUs (AMD EPYC, Intel Xeon).", "r²SCAN response to a field in VASP, 4 runs (99 to 101 atoms): 1,406 to 2,520 s each on 16 vCPUs (AMD EPYC).", "r²SCAN+rVV10 force constants in VASP, 4 runs (99 to 101 atoms): 640 to 948 s each on 16 vCPUs (AMD EPYC, Intel Xeon).", "r²SCAN+rVV10 elastic constants in VASP, 6 runs (99 to 101 atoms): 921 to 1,414 s each on 16 vCPUs (AMD EPYC).", "HSE06 levels in VASP, 4 runs (99 to 101 atoms): 162 to 415 s each on 16 vCPUs (AMD EPYC, Intel Xeon).", "r²SCAN optical spectrum in VASP, 4 runs (99 to 101 atoms): 536 to 1,334 s each on 16 vCPUs (AMD EPYC, Intel Xeon)."]}